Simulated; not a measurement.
{"formula": "La6ScIn2", "space_group": "C2/m", "property": "Bader charges", "method": {"name": "r²SCAN, with Bader's analysis of the density", "program": "our DFT code", "known_error": "In our tests on over 100 crystals, our DFT code's and VASP's mean charges of an element differed by 0.01 e in the median, and by about 0.3 e at most, in perchlorates, where our DFT code's match a calculation with all the electrons."}, "notes": ["Sites are numbered by element in the order of the structure's list, and are given only where an element's atoms differ by 0.05 e or more.", "A Bader charge is not an oxidation state: in a salt it's usually smaller, and in an alloy it also counts how the atoms share the space.", "Our own script averages the atoms' charges, and gives any maximum of the density on a bond between two like atoms of a non-metal or metalloid to those atoms.", "The remaining notes are on the crystal's structure and ground state.", "r²SCAN can give a metal moments that are too large, or that the real one lacks, and can choose the wrong order."], "caution": "Some of these results are doubtful; see the notes after them.", "values": {"mean_charges_e": null}, "structure": {"cell": {"a": 17.69, "b": 3.792, "c": 9.027, "beta": 101.47}, "sites": [["La", "4i", 0.0903, 0, 0.6058], ["La", "4i", 0.2112, 0, 0.3151], ["La", "4i", 0.3402, 0, 0.0413], ["Sc", "2a", 0, 0, 0], ["In", "4i", 0.4553, 0, 0.7331]], "relaxed_in": "r²SCAN", "starting_structure": "a calculated one from the Alexandria database"}, "ground_state": {"method": "r²SCAN", "program": "our DFT code", "energy_above_hull_meV_per_atom": 63, "magnetic_order": "antiferromagnetic", "kind_of_order_is_decided_in_this_method": false}, "notes_on_the_results": {"notes": ["A run for this analysis departs from the ground state's: a moment differs by 0.30 μB. So one of the two isn't converged, or they are in different states. For that reason its figures, which follow, don't count as the crystal's values.", "Bader charges, in e, as each element's mean: La +0.38, Sc +0.94 and In −1.61.", "Where an element's atoms differ, their charges by site are: La1 +0.61, La2 +0.32 and La3 +0.21.", "The atoms' regions have mean volumes, in Å³, of: La 33.6, Sc 18.6 and In 38.3.", "The remaining notes are on the crystal's structure and ground state.", "The magnetic order is undecided, since the lowest states are too close to rank with confidence.", "In its magnetic order, a distortion shifts atoms by up to 0.02 Å, which is averaged out in the structure that is given."]}, "run_times": {"this_property": ["Our DFT code, r²SCAN single point with Bader charges, 2 runs (18 atoms, 200 k-points, spin-polarised): 7.4 to 11 min each on 16 vCPUs (Intel Xeon)."]}}